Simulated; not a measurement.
{"what": "One He atom of 25 eV hits bare W(100), along the normal, as an ion from a plasma would", "aimed_at": "point 13 of an evenly scattered sequence", "series": "Other records change one of the energy, the projectile, the angle, the aim and the surface.", "method": "Born–Oppenheimer dynamics on r²SCAN forces from plane-wave PAW DFT in VASP, at a cutoff of 400 eV, with the PAW files W_sv_GW and He_GW, one k-point off Γ, Gaussian smearing of 0.2 eV and no dipole correction. Our script moved the atoms by velocity Verlet, with a varying time step. The slab was relaxed in r²SCAN, to forces of 0.04 eV/Å, and starts at rest, with no thermal or zero-point motion. The He arrives as a neutral atom with 25 eV far from the surface, and stands for an ion that has been neutralised on its way in. The atoms at the slab's back are on weak springs, with friction and a mass of at least 16 daltons, so that they take up the shock as a deep solid would. Atoms over 3.6 Å to the side of the first contact have a weaker friction, which takes up what would have spread sideways, unless the projectile has touched them or they're off their sites. Spin-polarised states are tried as atoms come loose, but only for H and for those with two or more unpaired electrons when free, and not always for fast ones, which can be taken out from 1 Å beyond a bond's length. If a trial's state is lower, and the atom or group that gains the moment is loose, that gets the difference back as motion, having been pulled back by too high a state. Otherwise the difference is lost. Whatever comes clear of the slab is taken out of the cell, and its energy is corrected for the rest of its way by calculating it and the slab apart. The run ends 60 fs after the last atom had 1 eV or was on its way out, or at a limit of time or steps. It goes on for up to 510 fs after the hardest collision while a halogen, or a projectile heavier than He, is driven in and most of the energy is potential, since it may then rebound. If a bond has changed, an atom other than H is over 2 Å from its place, or the slab has gained or lost an atom, it's then relaxed with its back held, which is a sudden quench.", "surface": "The slab was cut from the bulk crystal, with 7 atomic layers. The lowest 2 are held at the bulk's places. The cell is narrower than the usual one, in which the electrons converged too slowly. That should matter little, since He of this energy hardly moves W. For this impact it was thickened by 1.6 Å of its crystal. The cell is W₆₄, over 80 Å², and 11.1 Å thick. Here only 8 atoms count as its back, and the rest are free. In r²SCAN its top layer relaxed into the c(2×2) zigzag, with its atoms 0.28 Å to either side of their ideal places.", "known_errors": "This is one trajectory, and no yield or mean. The first collision changes smoothly with the aim and the energy, but what leaves and what damage stays can change wholly with a shift of a few tenths of an Å, as a real surface's vibrations would bring. The surface is undamaged, where one under a plasma is soon disordered. The electrons stay in their ground state, so an ion's neutralisation energy and any heating of the electrons are left out. Along the part of its path that lies no more than 1 Å outside the slab, Lindhard and Scharff's formula puts the projectile's loss to them at 1.6 eV (6% of its energy), which is only a rough guide for so slow an atom. The usual cells' sizes and frictions were tested with the learned potential NEP89 and a ZBL repulsion, on 780 impacts of Ar at 25 to 75 eV on 13 surfaces, against cells of about 800 to 1,500 atoms, which for the amorphous ones were wider but no deeper. The projectile's fate was the same in 97%, and the energy that it kept differed by a mean 0.4% of the impact's. Where either cell lost an atom off its top, both lost as many in about 70%. The counts of broken bonds differed by 28% of their mean. In r²SCAN this method passed our check against measured scattering and trapping of noble gases on Pt and W, which doesn't test damage or sputtering. For Xe of 4 to 14 eV on Pt(111), the 89 of 96 trajectories that left at the measured angles lost a mean 47% of their energy, against 53% measured at 800 K (Rettner, Barker and Bethune, Phys. Rev. Lett. 67, 2183 (1991), read off a later replot). Their mean error was 11% of the loss, and 34% of its larger changes, of which 94% had the right sign. That met the mark that we had set beforehand. Of He atoms of 8, 15 and 25 eV on W(100), in a narrower cell of 64 atoms with the c(2×2) reconstruction, 0 of 32, 4 of 32, 9 of 32 weren't reflected, which a thin slab and a short run overstate, against 1%, 6%, 20% measured (van Gorkum and Kornelsen, Radiat. Eff. 52, 25 (1980)). That met the mark that we had set beforehand.", "depths": "Depths count down from the host's top, which is the highest atom of its own elements in the slab at rest, outside any loose molecule, and are negative above that. Bonds are judged by distance.", "first_atoms_near_the_line_of_flight_in_r²SCAN": [{"atom": "W", "depth_Å": 0.0, "off_the_line_by_Å": 1.41, "bonded_to": "9 W", "its_shortest_bond_Å": 2.49, "Bader_charge_e": -0.11}, {"atom": "W", "depth_Å": 0.0, "off_the_line_by_Å": 1.74, "bonded_to": "9 W", "its_shortest_bond_Å": 2.49, "Bader_charge_e": -0.11}, {"atom": "W", "depth_Å": 1.5, "off_the_line_by_Å": 0.98, "bonded_to": "13 W", "its_shortest_bond_Å": 2.49, "Bader_charge_e": 0.07}, {"atom": "W", "depth_Å": 3.1, "off_the_line_by_Å": 1.46, "bonded_to": "14 W", "its_shortest_bond_Å": 2.71, "Bader_charge_e": 0.02}], "outcome_in_r²SCAN": "The He is reflected, and keeps 20.28 eV (81.1% of its energy). Nothing else leaves within 215 fs. No bond is left broken or new.", "the_trajectory_in_r²SCAN": {"fs": 215, "steps": 128, "the_projectile's_greatest_depth_Å": 0.92, "its_closest_approaches_Å": {"W": 1.07}, "what_came_clear": [{"what": "He", "through": "the top", "clear_after_fs": 42, "kinetic_energy_far_away_eV": 20.28, "degrees_from_the_normal": 41, "turned_by_degrees": 139, "cost_of_the_rest_of_its_way_when_taken_out_eV": -0.02}], "greatest_kinetic_energy_of_one_of_the_slab's_atoms_eV": {"W": {"in_the_trajectory": 1.55, "from_a_head-on_collision_of_two_free_atoms": 2.09}}, "where_the_energy_is_at_the_end_eV": {"the_motion_of_all_that_left": 20.28, "the_motion_of_all_that_stayed": 1.46, "potential_energy": 2.65, "taken_up_by_friction": 1.01, "lost_by_the_total's_error": -0.39}, "some_steps": {"columns": ["fs", "the projectile's depth, Å", "its kinetic energy, eV", "its nearest atom, Å", "the slab's kinetic energy, eV", "the potential energy, eV"], "rows": [[0.4, -3.22, 24.95, "W 3.52", 0.0, 0.05], [2.3, -2.57, 24.82, "W 2.93", 0.0, 0.19], [4.1, -1.92, 24.46, "W 2.38", 0.0, 0.55], [6.0, -1.27, 23.55, "W 1.90", 0.0, 1.46], [8.0, -0.63, 20.98, "W 1.55", 0.0, 4.03], [10.1, 0.02, 18.11, "W 1.47", 0.03, 6.89], [12.4, 0.64, 10.14, "W 1.17", 0.15, 14.69], [13.4, 0.82, 4.62, "W 1.07", 0.43, 20.16], [21.9, 0.68, 7.62, "W 1.22", 2.7, 14.75], [29.8, -0.88, 18.47, "W 1.84", 4.1, 2.65], [34.1, -1.85, 19.96, "W 2.47", 3.67, 1.57], [40.3, -3.33, 20.25, "W 3.70", 2.95, 1.94], [82.6, null, null, null, 1.77, 3.22], [208.6, null, null, null, 1.4, 2.74]]}}, "the_hardest_collision": {"about": "The step with the greatest force on the projectile, before anything had left. Its potential energy counts from the slab at rest and the projectile far away, and is a single point in each method on r²SCAN's structures. ", "fs": 13.4, "depth_Å": 0.82, "nearest_atom": "W", "distance_Å": 1.07, "r²SCAN_force_eV_per_Å": 68.8, "the_projectile's_kinetic_energy_eV": 4.62, "potential_energy_eV": {"r²SCAN": 20.17, "r²SCAN+rVV10": 20.11, "PBEsol": 19.57, "RPBE": 20.63}, "the_methods'_spread": "1.06 eV, which is 4% of the impact's energy"}, "starting_structure": {"about": "36 atoms at and beneath the first contact, relaxed in r²SCAN. All places are in Cartesian Å, with x and y from the aim, and z from the host's top. The line of flight crosses x = y = 0 at z = 2.00.", "cell": [[0.0, 8.942, 0.0], [-8.942, -4.471, 0.0], [0.0, 0.0, 25.1]], "atoms": ["W 1.40 0.17 0.00", "W -0.86 -1.51 0.00", "W -3.07 0.17 0.00", "W -0.86 2.96 0.00", "W 3.61 -1.51 0.00", "W 1.40 -4.30 0.00", "W 3.61 2.96 0.00", "W -3.07 -4.31 0.00", "W -0.85 0.48 -1.50", "W 1.39 -1.83 -1.50", "W 1.39 2.64 -1.50", "W -3.08 -1.83 -1.50", "W 3.62 0.49 -1.50", "W -3.08 2.64 -1.50", "W -0.85 -3.99 -1.50", "W -5.32 0.49 -1.50", "W 1.39 0.43 -3.10", "W -0.84 -1.77 -3.10", "W -0.84 2.70 -3.10", "W -3.08 0.43 -3.10", "W 3.63 -1.77 -3.10", "W 1.40 -4.04 -3.10", "W 3.63 2.70 -3.10", "W -3.08 -4.04 -3.10", "W -0.84 0.45 -4.66", "W 1.40 -1.79 -4.66", "W 1.40 2.68 -4.66", "W -3.07 -1.79 -4.66", "W 3.63 0.45 -4.66", "W -3.07 2.68 -4.66", "W -0.84 -4.02 -4.66", "W -5.31 0.45 -4.66", "W 1.40 0.45 -6.27", "W -0.83 -1.78 -6.27", "W -0.83 2.69 -6.27", "W -3.07 0.45 -6.27"]}, "run_times": ["r²SCAN relaxation in VASP, 3 runs (64 atoms): 2,251 to 3,655 s each on 32 vCPUs (AMD EPYC).", "single points of a free atom or molecule in VASP, in several spin states (r²SCAN) (1 atoms): 33 s on 16 vCPUs (AMD EPYC).", "a leg of a r²SCAN trajectory in VASP (65 atoms): 10,123 s on 32 vCPUs (Intel Xeon).", "single points in VASP (r²SCAN, r²SCAN+rVV10, PBEsol, RPBE), 2 runs (64 to 65 atoms): 670 to 1,292 s each on 32 vCPUs (AMD EPYC, Intel Xeon).", "single points of a free atom or molecule in VASP, in several spin states (r²SCAN, r²SCAN+rVV10, PBEsol, RPBE) (1 atoms): 79 s on 16 vCPUs (AMD EPYC).", "r²SCAN relaxation in VASP, after an impact (64 atoms): 1,757 s on 32 vCPUs (AMD EPYC).", "r²SCAN single point in VASP, with Bader's charges by critic2 (64 atoms): 726 s on 32 vCPUs (Intel Xeon)."]}